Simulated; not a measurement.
{"reaction": "[MoH4]2 → 2 MoH4", "what": "Splitting the dimer of molybdenum tetrahydride, in the gas", "about": "Each species is calculated as one uncharged molecule in vacuum, in its lowest form found, whatever its form in a real solid, liquid or vapour. Molecules are chosen to fill series, and some have never been made.", "series": ["Splitting the dimer of MH4, in the gas", "Splitting the dimer of MoZ4, in the gas"], "method": {"program": "The DFT code, in Gaussian basis sets, with all electrons and scalar relativity (X2C).", "structures": "Shapes, conformers and spins were searched with the learned potential OrbMol-v2. The lowest few of each spin were then relaxed in PBE0-D3(BJ), which also gave the harmonic vibrations. That used x2c-TZVPPall on C and H, and the energies' basis on other atoms.", "energies": "Single points on those structures, each with a search for lower electronic states, in x2c-TZVPPall (quadruple zeta from K on) with added diffuse functions, and with no counterpoise correction. Open shells are unrestricted, and so is a singlet where that lowers it. Each species has the spin that is lowest in ωB97M-V, which is the main method. ωB97M(2) is a double hybrid. Its second-order term can fail badly for a partly filled d shell, above all in the first row.", "thermal_terms": "An ideal gas at 1 bar, of rigid rotors with PBE0-D3(BJ)'s unscaled harmonic vibrations. The entropy of modes under about 100 cm⁻¹ is damped by Grimme's formula. Only one conformer counts, so entropies and free energies of floppy molecules are rough. All the methods share these terms, and the spin–orbit shift.", "charges_and_bond_orders": "Intrinsic charges and spin populations come from the DFT code's own form of intrinsic atomic orbitals, and bond orders are Wiberg–Mayer indices in similar orbitals.", "spin_orbit_coupling": "Its shift is that of self-consistent two-component PBE0, in a triple-zeta basis with spin–orbit core potentials on heavy atoms. A light degenerate radical has its first-order lowering instead, and a free F, Cl or Br atom has its hydride's shift plus that lowering (an atom's from the DFT code's built-in PBE atom)."}, "check_against_measurements": "This reaction counts as unchecked, as the check had too few cases like it. On 20 measured enthalpies of splitting dimers (halides of Li, Na, K, Al, Ga, In, Sn and Fe, and Al2Me6), ωB97M-V is off by a mean of 5 kJ/mol (3.1%), and passes the marks that were set beforehand.", "check_of_the_search": "Of 139 random reactions that were searched again, with 2.5 times the effort and other random starts, 0 of 263 species and 2 of 32 saddles came out over 4 kJ/mol lower. The largest fall in a barrier was 41 kJ/mol (13%). The reaction enthalpies moved by a mean of 0.1 kJ/mol (0.04%). That leaves out 1 whose repeat hadn't ended.", "doubts": ["Some of these results are doubtful; see the notes after them."], "products_less_reactants": {"enthalpy_at_298_K_kJ_per_mol": {"ωB97M-V": 189.0, "PBE0-D3(BJ)": 218.5, "r²SCAN-D4": 220.8, "ωB97M(2)": 269.9}, "agreement": "The 4 values agree on its sign. They span 81 kJ/mol, or 43% of ωB97M-V's.", "no_value": {"CCSD(T)": "A species has opposed spins, which this run wasn't set up to hold."}, "its_parts_kJ_per_mol": {"ωB97M-V electronic energy": 200.0, "spin–orbit shift": 0.0, "PBE0-D3(BJ) zero-point energy": -15.2, "heating to 298 K": 4.2}, "PBE0-D3(BJ)_entropy_at_298_K_J_per_mol_K": 135, "ωB97M-V_Gibbs_energy_at_1_bar_kJ_per_mol": {"298 K": 149, "500 K": 121, "700 K": 95}, "D3(BJ)_dispersion's_part_of_PBE0's_value_kJ_per_mol": 14.0}, "ceilings_on_the_rate": {"method": "A rough ceiling, as no path was searched: the equilibrium constant, times the rate at which the two products would rejoin if every collision of hard spheres 5 Å across did so, and at most kT/h. A barrier to rejoining, a change of spin or the need to line up makes the real rate lower, perhaps by powers of ten. It's the forward rate alone, in the high-pressure limit, so a small molecule at a reactor's pressure can be far slower, and a surface far faster. The rates aren't checked against measurements, and an error of 10 kJ/mol changes one 8-fold at 300 °C. The methods share their entropies, whose error can be tenfold too, and isn't in the spread.", "200 °C": {"log10_of_the_rate_per_s": {"ωB97M-V": -4.4, "PBE0-D3(BJ)": -7.6, "r²SCAN-D4": -7.9, "ωB97M(2)": -13.3}, "spread_across_methods_in_powers_of_ten": 8.9, "in_ωB97M-V": {"set_by": "the products' parting", "ΔH_kJ_per_mol": 188, "log10_of_the_prefactor_of_exp(−ΔH/RT)_per_s": 16.4}}, "300 °C": {"log10_of_the_rate_per_s": {"ωB97M-V": -0.8, "PBE0-D3(BJ)": -3.5, "r²SCAN-D4": -3.7, "ωB97M(2)": -8.2}, "spread_across_methods_in_powers_of_ten": 7.4, "in_ωB97M-V": {"set_by": "the products' parting", "ΔH_kJ_per_mol": 188, "log10_of_the_prefactor_of_exp(−ΔH/RT)_per_s": 16.3}}, "400 °C": {"log10_of_the_rate_per_s": {"ωB97M-V": 1.7, "PBE0-D3(BJ)": -0.6, "r²SCAN-D4": -0.7, "ωB97M(2)": -4.6}, "spread_across_methods_in_powers_of_ten": 6.3, "in_ωB97M-V": {"set_by": "the products' parting", "ΔH_kJ_per_mol": 186, "log10_of_the_prefactor_of_exp(−ΔH/RT)_per_s": 16.2}}}, "species": [{"species": "[MoH4]2", "name": "molybdenum tetrahydride dimer", "formula": "H8Mo2", "spin": "singlet", "⟨S²⟩_in_ωB97M-V": 0.986, "spins_tried": ["singlet", "quintet"], "starts_relaxed": {"by the learned potential": 130, "by DFT, until clearly higher": 8}, "in_PBE0-D3(BJ)": {"bonds_to_the_centre": [{"ligand": "H", "count": 2, "distances_Å": {"Mo–H": 1.745}, "bond_order": 0.75, "relaxed_force_constant_N_per_m": 178, "ligand's_intrinsic_charge_e": -0.31}, {"ligand": "H", "count": 2, "distances_Å": {"Mo–H": 1.693}, "bond_order": 0.85, "relaxed_force_constant_N_per_m": 194, "ligand's_intrinsic_charge_e": -0.17}, {"ligand": "H", "count": 1, "binds": "bridging", "distances_Å": {"Mo–H": [1.72, 2.006]}, "sum_of_those_bonds'_orders": 0.87, "ligand's_intrinsic_charge_e": -0.13}, {"ligand": "H", "count": 1, "binds": "bridging", "distances_Å": {"Mo–H": [1.735, 1.984]}, "sum_of_those_bonds'_orders": 0.75, "ligand's_intrinsic_charge_e": -0.07}, {"ligand": "H", "count": 1, "binds": "bridging", "distances_Å": {"Mo–H": [1.73, 2.049]}, "sum_of_those_bonds'_orders": 0.87, "ligand's_intrinsic_charge_e": -0.15}, {"ligand": "H", "count": 1, "distances_Å": {"Mo–H": 1.65}, "bond_order": 0.79, "relaxed_force_constant_N_per_m": 237, "ligand's_intrinsic_charge_e": -0.02}], "angles_degrees": {"H–Mo–H": [56, 66, 67, 71, 72, 87, 90, 108, 111, 112, 121, 127, 158, 159]}, "distance_between_the_centres_Å": 2.388, "bond_order_between_the_centres": 1.37, "centre's_charge_e": {"intrinsic": 0.64, "Bader": 1.25}, "centre's_intrinsic_spin_population": -1.27, "dipole_moment_D": 0.9, "highest_filled_level_eV": -7.06, "orbital_gap_eV": 3.95, "zero_point_energy_kJ_per_mol": 143.6, "entropy_at_298_K_J_per_mol_K": 341, "strongest_harmonic_infrared_bands_[cm⁻¹,km/mol]": [[719, 90], [1714, 90], [1770, 166], [1816, 452], [1898, 289]], "atoms_Å": "Mo 0.000 0.000 0.000; H -1.411 0.372 -3.284; H 1.464 -0.721 -2.901; H -0.514 -1.274 -1.461; H 1.402 -0.301 -0.976; Mo 0.053 0.060 -2.387; H 0.213 1.520 0.811; H 0.315 1.459 -1.404; H -0.581 -1.441 0.688; H 1.184 -1.080 0.391"}}, {"species": "MoH4", "name": "molybdenum tetrahydride", "formula": "H4Mo", "spin": "triplet", "⟨S²⟩_in_ωB97M-V": 2.023, "spins_tried": ["singlet", "triplet"], "electronic_energies_of_other_low_spins_over_this_one_kJ_per_mol": {"broken-symmetry singlet (a mixture of spins, with ⟨S²⟩ = 1.00 in ωB97M-V)": {"ωB97M-V": 41.2, "PBE0-D3(BJ)": 46.7, "r²SCAN-D4": 52.1, "ωB97M(2)": 41.2}}, "starts_relaxed": {"by the learned potential": 22, "by DFT, until clearly higher": 11}, "in_PBE0-D3(BJ)": {"bonds_to_the_centre": [{"ligand": "H", "count": 4, "distances_Å": {"Mo–H": 1.687}, "bond_order": 0.95, "relaxed_force_constant_N_per_m": 214, "ligand's_intrinsic_charge_e": -0.2}], "angles_degrees": {"H–Mo–H": [109, 110]}, "centre's_charge_e": {"intrinsic": 0.79, "Bader": 1.44}, "centre's_intrinsic_spin_population": 2.31, "dipole_moment_D": 0.01, "highest_filled_level_eV": -7.32, "orbital_gap_eV": 5.09, "zero_point_energy_kJ_per_mol": 64.2, "entropy_at_298_K_J_per_mol_K": 238, "strongest_harmonic_infrared_bands_[cm⁻¹,km/mol]": [[550, 460], [1899, 793]], "atoms_Å": "Mo 0.000 0.000 0.000; H -0.101 1.378 -0.968; H -0.894 0.234 1.411; H 1.613 -0.294 0.397; H -0.621 -1.322 -0.844"}}], "notes_on_the_results": {"doubts": ["The reaction energy by ωB97M(2) lies 49 kJ/mol outside the range of ωB97M-V, PBE0-D3(BJ) and r²SCAN-D4. Either side may be wrong, as where one determinant describes a species badly.", "In ωB97M-V, [MoH4]2 is a mixture of spins (⟨S²⟩ is 0.99, against 0.00 for a pure singlet), and its energy isn't corrected for that."], "remarks": ["The dimer is bridged by 3 H."]}, "run_times": ["search over shapes, conformers and spins, with the learned potential OrbMol-v2, 2 runs (5 to 10 atoms): 17 to 117 s each on 4 vCPUs (AMD EPYC).", "PBE0-D3(BJ) relaxations and vibrations, in the DFT code (10 atoms): 1,153 s on 8 vCPUs (AMD EPYC).", "single points in four functionals, with PBE0's charges and bond orders, in the DFT code, 3 runs (5 to 10 atoms): 30 to 231 s each on 4 vCPUs (AMD EPYC).", "PBE0-D3(BJ) relaxations and vibrations, in the DFT code (5 atoms): 354 s on 4 vCPUs (AMD EPYC).", "PBE0 single points without and with spin–orbit coupling, in the DFT code, 2 runs (5 to 10 atoms): 24 to 73 s each on 4 vCPUs (AMD EPYC).", "CCSD(T) in a triple-zeta basis, and MP2 in a quadruple-zeta one, in the DFT code, 2 runs (10 atoms): 121 to 130 s each on 16 vCPUs (AMD EPYC).", "CCSD(T) in a triple-zeta basis, and MP2 in a quadruple-zeta one, in the DFT code (5 atoms): 43 s on 4 vCPUs (AMD EPYC)."]}